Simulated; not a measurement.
{"material": "amorphous Ge₂₂Se₇₈", "family": "infrared chalcogenide glasses", "design": {"base": "Se", "second": "Ge", "second_percent": 22, "third": null, "third_percent": 0, "fourth": null, "fourth_percent": 0}, "nominal_atomic_percent": {"Ge": 22.0, "Se": 78.0}, "method": "A learned potential (a NEP) cooled 6 melts of about 100 atoms (starting temperature 1200 K) at 0.7 K/ps, under 0.3 GPa, and another, PET-MAD, annealed them. r²SCAN+rVV10 then relaxed each glass's atoms and volume at 0 K. The melts were cooled under a load, which was chosen to bring six trial glasses near their measured densities. So fast a quench leaves more disorder than a real glass has, and the composition may really crystallise or unmix. VASP then calculated the cells in r²SCAN+rVV10 at one k-point, without spin. A learned potential proposes how the ions follow a strain or a field, and directions in which it slides are pinned. That can leave one cell's modulus a fifth too high. The moduli are Voigt's averages, an upper bound. Neighbours are counted within 0.4 Å of the sum of their covalent radii but not across four-membered rings, and their means are over the atoms. The mean bond length averages each kind of bond's median. The formation energy is from the elements' crystals and molecules, with no correction. The electrons' responses are plain r²SCAN's. The spectrum is of independent electrons on a finer mesh, with the empty bands raised by HSE06's shift. Tauc's line is fitted where α is 100,000 to 400,000 per cm. The index is at 1550 nm, from that spectrum alone. The index leaves out the defects' absorption, below the Tauc gap or under 0.25 eV in r²SCAN. A nearly gapless cell's index can be a fifth from the others'.", "check_against_measurements": {"summary": "Against measurements on chalcogenide films and glasses, this method's mean error, and its root-mean-square error in a change, were: density 3% low and 4% (32 cases, and 1 with no value); Young's modulus 14% low and 20% (32 cases); index 7% high and 11% (18 cases); dielectric constant κ 4% high and 24% (8 cases, and 2 with no value); Tauc gap 22% low and 29% (27 cases). Over amorphous materials of all sorts, they were 1% high and 2% for 50 bond lengths, and 1% high and 13% for 53 coordination numbers. Between like materials the Tauc gap did no better than predicting no change. There were too few cases to judge dielectric constant κ. No formation energy or thermal conductivity was compared.", "properties": {"density": {"bar": "met", "least_change_taken_as_resolved": "10%"}, "Young's modulus": {"bar": "missed, with an error in a change of 20%, against a bar of 13% and 44% for predicting no change", "least_change_taken_as_resolved": "22%"}, "refractive index": {"bar": "missed, with an error in a change of 11%, against a bar of 3.5% and 22% for predicting no change", "least_change_taken_as_resolved": "13%"}, "mean bond length": {"bar": "missed, with an error in a change of 2.7% among films, against a bar of 2% and 22% for predicting no change", "least_change_taken_as_resolved": "4%"}, "mean coordination number": {"bar": "missed, with an error in a change of 13% (15% among films), against a bar of 10% and 69% for predicting no change", "least_change_taken_as_resolved": "17%"}}, "failed": {"Tauc gap, between like materials": "an error in a change of 29%, against a bar of 9% and 24% for predicting no change"}}, "remarks": ["Tauc's line is fitted to the cells' mean r²SCAN spectrum of independent electrons, raised by that much, where α is 100,000 to 400,000 cm⁻¹."], "density_g_per_cm3": {"mean": 4.185, "standard_error": 0.025, "cells": 5}, "youngs_modulus_gpa": {"mean": 13.141, "standard_error": 0.741, "cells": 5}, "refractive_index": {"mean": 2.449, "standard_error": 0.011, "cells": 4}, "static_dielectric_constant": {"mean": 7.597, "standard_error": 0.122, "cells": 4}, "tauc_gap_ev": {"mean": 1.781, "standard_error": 0.049, "cells": 4}, "mean_coordination": {"mean": 2.44, "standard_error": 0.0, "cells": 5}, "mean_bond_length_angstrom": {"mean": 2.375, "standard_error": 0.001, "cells": 5}, "formation_energy_ev_per_atom": {"mean": -0.116, "standard_error": 0.003, "cells": 5}, "neighbours": {"Ge": {"Se": {"number": 4.0, "median_distance_angstrom": 2.383}}, "Se": {"Ge": {"number": 1.128, "median_distance_angstrom": 2.383}, "Se": {"number": 0.872, "median_distance_angstrom": 2.356}}}, "spectrum": {"note": "Near and below the gap it includes the defect states that so fast a quench leaves.", "photon_energy_ev": [0.8, 1.3, 1.8, 2.3, 2.8, 3.3, 3.8, 4.3, 4.8], "epsilon_2": [0.0, 0.0, 0.001, 1.039, 3.373, 5.27, 6.141, 5.715, 5.565]}, "notes_on_the_results": {"remarks": ["Cell 6 gave no relaxation. The relaxation stalled.", "HSE06's highest filled and lowest empty levels at Γ, which may be a defect's, lie 2.00, 2.02, 2.08, 2.09 eV apart in the cells. It puts the six levels on each side of the gap 0.65 eV further apart, on average, than r²SCAN does.", "The cells' own indices are 2.467, 2.419, 2.443, 2.466, and those cells' mean density is 4.180 g/cm³."]}, "run_times": ["melt and quench on a learned NEP in LAMMPS, and an anneal on PET-MAD-S 1.6, 6 runs (100 atoms): 655 to 1,110 s each on 4 vCPUs (AMD EPYC, Intel Xeon).", "r²SCAN+rVV10 relaxation in VASP, 6 runs (100 atoms): 579 to 5,581 s each on 16 vCPUs (AMD EPYC, Intel Xeon).", "r²SCAN response to a field in VASP, 4 runs (100 atoms): 1,027 to 1,499 s each on 16 vCPUs (AMD EPYC, Intel Xeon).", "r²SCAN+rVV10 force constants in VASP, 4 runs (100 atoms): 448 to 564 s each on 16 vCPUs (Intel Xeon).", "r²SCAN+rVV10 elastic constants in VASP, 5 runs (100 atoms): 646 to 881 s each on 16 vCPUs (AMD EPYC, Intel Xeon).", "HSE06 levels in VASP, 4 runs (100 atoms): 151 to 216 s each on 16 vCPUs (AMD EPYC, Intel Xeon).", "r²SCAN optical spectrum in VASP, 4 runs (100 atoms): 406 to 620 s each on 16 vCPUs (AMD EPYC, Intel Xeon)."]}